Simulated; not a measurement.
{"property": "how strain changes a hop's barrier", "host": "polar Hf0.5Zr0.5O2 with its cations ordered", "formula": "HfZrO4", "defect": "an interstitial Ga", "symbol": "Ga_i", "method": "Plane-wave PAW DFT, in a supercell of 144 sites with one k-point away from Γ, Gaussian smearing of 0.01 eV and no symmetry, at 0 K and without vibrations, dispersion or spin–orbit coupling. The starts are the lowest form and the highest saddle of the lowest path for long-range travel that a search with elastic bands had found in r²SCAN, without strain and with an older build. r²SCAN relaxed the atoms to 0.005 eV/Å without strain, and to 0.01 at each strain of the series. The saddle, to twice those forces, came from a minimum-mode search that tested its curvature and order once but not its ends, and was mostly followed by relaxations across that mode and our own Newton steps along it. HSE06 and PBEsol each moved the atoms again, without strain. Each method has its own lattice and elastic constants, and its cutoff's middle is 570 eV in r²SCAN, 510 eV in HSE06 and 510 eV in PBEsol. Each relaxed cell was searched for lower electronic states. A strained one starts from the unstrained structure and magnetic order, so another form may come lower under strain. Dipoles come from the stress less the perfect supercell's, averaged over the defect's own symmetry. Charged formation energies have Kumagai and Oba's correction, with r²SCAN's static permittivity and its slope in the strain. Their dipoles take the band edge's own slope, in place of the program's estimated offset. A barrier is a plain difference of energies.", "known_error": "This kind missed its check against measurements. The main methods missed five measured migration volumes, all small, by 93% of their mean size on average. Only one was in a host with a gap, germanium, where r²SCAN has the right sign but over twice the size. No saddle's anisotropy was checked. A migration volume can depend on the supercell's size, mostly in oxides and Ge. In r²SCAN a larger supercell changed 13 of 77 migration volumes by over 10% and 0.5 Å³, with a median of 19% among those. Ten of them were among the 32 in oxides, and two among the five in Ge.", "definitions": "Strain and stress are positive in tension. The conventional cell's a lies along x and its b in the plane of x and y, and tensors are listed as xx, yy, zz, yz, xz and xy. The elastic dipole is minus the formation energy's slope in the strain, with the atoms' chemical potentials fixed. The relaxation volume is that energy's slope in the pressure, where 1 Å³ is 6.24 meV/GPa. It's the crystal's change of volume at a fixed number of sites. An atom's listed neighbours are only its nearest, and may leave out bonds that are over about a tenth longer. A charged defect's values depend on where its electrons go, and have the Fermi level tied to the valence band's top unless they name the conduction band. Where a strain splits either edge, dipoles and slopes take its mean. The barrier is the saddle's energy over the lowest form's, which needn't lie beside it, and leaves out the defect's formation. The migration dipole is the saddle's less the mean over the lowest form's orientations, and a positive migration volume means that pressure raises the barrier. Under biaxial strain the crystal is a film on the named plane with a free face, and under uniaxial stress a bar along the named direction with free sides, both by linear elasticity.", "notes": ["Another saddle on the path lay within 0.15 eV of this one, and could become the highest under strain.", "This charge needn't be the stable one at a given Fermi level.", "The series changes the barrier by more than the margin at which the search met another form and another path's top. No such rival was strained, so at the larger strains this needn't be the barrier to travel.", "Without strain, one such path runs only along one line, or any equivalent one, and the search found none as low that spreads further.", "At a biaxial strain of +2% in r²SCAN, the lowest form may have changed its form, as an atom moved 0.35 Å and its energy is 33 meV higher than the stresses account for.", "At a biaxial strain of +2% in r²SCAN, the saddle may have changed its form, as an atom moved 0.40 Å."], "host_crystal": {"space_group": "Pc", "a_b_c_Å": {"r²SCAN": [5.265, 5.051, 5.078], "HSE06": [5.256, 5.046, 5.072], "PBEsol": [5.242, 5.034, 5.056]}, "β_in_r²SCAN_degrees": 90.2, "volume_per_atom_Å3": {"r²SCAN": 11.25, "HSE06": 11.21, "PBEsol": 11.12}, "bulk_modulus_GPa": {"r²SCAN": 214, "HSE06": 215, "PBEsol": 215}, "elastic_constants_in_r²SCAN_GPa": {"C11": 374, "C12": 143, "C13": 108, "C15": -1, "C22": 404, "C23": 130, "C25": 3, "C33": 395, "C35": 2, "C44": 92, "C46": -2, "C55": 89, "C66": 130}, "band_gap_eV": {"r²SCAN": 4.47, "HSE06": 5.63, "PBEsol": 3.93}, "gap_under_pressure_meV_per_GPa": {"r²SCAN": 13.0, "HSE06": 10.9, "PBEsol": 14.0}}, "lowest_form": {"charge": 1, "net_spin_μB": 0, "structure_in_r²SCAN": {"point_group_within_0.1_Å": "1", "in_words": "One Ga lies between the sites, with 3 O at 1.89 to 2.00 Å, 1 O at 2.27 Å, 1 Zr at 2.60 Å and 1 Hf at 2.66 Å. The host's other largest moves are O by 0.52 Å and Hf by 0.32 Å.", "nearest_atoms_Å": ["Ga 0.00 0.00 0.00", "O -1.14 -1.00 -1.13", "O 1.46 -1.23 -0.54", "O 0.86 1.24 -1.30", "O 1.24 1.44 1.23", "Zr -0.57 0.42 2.51", "Hf -0.21 -2.65 -0.04"]}, "Bader_charges_and_volumes_in_r²SCAN": "Ga +0.91 e and 9.9 Å³; the perfect host's Hf +2.73 e and 9.8 Å³; the perfect host's O -1.36 e and 12.0 Å³; the perfect host's Zr +2.70 e and 9.9 Å³", "elastic_dipole_eV": {"r²SCAN": [19.2, 17.4, 16.7, -0.1, -2.1, -0.7], "HSE06": [19.8, 17.4, 16.8, 0.1, -2.2, -0.7], "PBEsol": [18.0, 16.4, 16.0, -0.2, -2.3, -0.4]}, "relaxation_volume_Å3": {"r²SCAN": 13.3, "HSE06": 13.5, "PBEsol": 12.5}, "relaxation_volume_with_the_Fermi_level_at_the_conduction_band_Å3": {"r²SCAN": 15.4, "HSE06": 15.2, "PBEsol": 14.8}}, "saddle": {"charge": 1, "net_spin_μB": 0, "structure_in_r²SCAN": {"point_group_within_0.1_Å": "1", "in_words": "One Ga lies between the sites, with 1 O at 1.84 Å, 2 O at 2.00 to 2.05 Å and 1 Hf at 2.41 Å. The host's other largest moves are Hf by 0.55 Å, O by 0.44 Å, O by 0.35 Å and Hf by 0.31 Å.", "nearest_atoms_Å": ["Ga 0.00 0.00 0.00", "O -1.59 -0.73 -0.58", "O 1.07 -1.62 -0.49", "O -0.04 1.63 -1.25", "Hf 2.36 0.34 0.39", "Hf -0.78 -2.62 0.14"]}, "Bader_charges_and_volumes_in_r²SCAN": "Ga +1.11 e and 10.1 Å³", "elastic_dipole_eV": {"r²SCAN": [32.0, 32.8, 26.9, 2.2, 4.7, -1.0], "HSE06": [34.9, 34.2, 28.8, 2.4, 6.2, -0.8], "PBEsol": [29.3, 29.8, 24.5, 1.8, 3.1, -1.6]}, "relaxation_volume_Å3": {"r²SCAN": 22.7, "HSE06": 24.2, "PBEsol": 20.6}, "relaxation_volume_with_the_Fermi_level_at_the_conduction_band_Å3": {"r²SCAN": 24.8, "HSE06": 25.9, "PBEsol": 22.9}}, "hop": {"largest_moves_between_its_ends": "Ga by (-2.0, 0.0, 2.5) Å", "barrier_eV": {"r²SCAN": 1.66, "HSE06": 1.69, "PBEsol": 1.67}, "migration_dipole_eV": {"r²SCAN": [12.8, 15.4, 10.2, 2.2, 6.8, -1.0], "HSE06": [15.2, 16.8, 11.9, 2.4, 8.4, -0.8], "PBEsol": [11.2, 13.5, 8.5, 1.8, 5.5, -1.6]}, "migration_volume_Å3": {"r²SCAN": 9.4, "HSE06": 10.7, "PBEsol": 8.1}, "slopes_of_the_barrier": {"meV_per_%_of_biaxial_strain": {"(0 0 1)": {"r²SCAN": -221, "HSE06": -249, "PBEsol": -193}}, "meV_per_%_of_strain_under_uniaxial_stress": {"[1 0 0]": {"r²SCAN": -66, "HSE06": -84, "PBEsol": -53}}}, "classical_rates_with_an_assumed_prefactor_of_1e13_per_s": {"at_400_°C": {"log10_of_hops_per_s": {"r²SCAN": 0.6, "HSE06": 0.4, "PBEsol": 0.5}, "factor_at_1_GPa_of_pressure": {"r²SCAN": 0.36, "HSE06": 0.32, "PBEsol": 0.42}, "range_of_the_methods_in_decades": 0.2}}}, "agreement_of_the_methods": "Each of the defect's volumes and slopes has 3 methods. Of the 7 that aren't close to zero, they agree on every sign, and their range is a median 15% of the largest size.", "series_in_r²SCAN": {"hydrostatic_pressure": {"volume_change_%": [-1.5, 0.0, 1.5], "pressure_GPa": [3.35, 0.0, -3.07], "lowest_form": {"mean_distance_from_Ga_to_its_3_nearest_O_Å": [1.953, 1.956, 1.959]}, "saddle": {"mean_distance_from_Ga_to_its_3_nearest_O_Å": [1.954, 1.965, 1.976]}, "barrier_eV": [1.839, 1.659, 1.46]}, "biaxial_strain_on_(0 0 1)": {"strain_%": [-2.0, -1.0, 0.0, 1.0, 2.0], "stress_GPa": [-10.07, -4.84, 0.0, 4.34, 8.03], "volume_change_per_unit_strain": 1.4, "lowest_form": {"mean_distance_from_Ga_to_its_3_nearest_O_Å": [1.939, 1.947, 1.956, 1.965, 1.979]}, "saddle": {"mean_distance_from_Ga_to_its_3_nearest_O_Å": [1.931, 1.944, 1.965, 1.994, 2.106]}, "barrier_eV": [2.055, 1.865, 1.659, 1.42, 1.16]}, "uniaxial_stress_along_[1 0 0]": {"strain_%": [-1.0, 0.0, 1.0], "stress_GPa": [-3.23, 0.0, 3.01], "volume_change_per_unit_strain": 0.53, "lowest_form": {"mean_distance_from_Ga_to_its_3_nearest_O_Å": [1.953, 1.956, 1.959]}, "saddle": {"mean_distance_from_Ga_to_its_3_nearest_O_Å": [1.964, 1.965, 1.973]}, "barrier_eV": [1.72, 1.659, 1.583]}}, "run_times": ["r²SCAN relaxation and search for lower states of the perfect supercell, in the DFT code (144 atoms): 185 s on 8 vCPUs (AMD EPYC).", "r²SCAN relaxation and search for lower states, in the DFT code (145 atoms): 276 s on 8 vCPUs (Intel Xeon).", "r²SCAN relaxations and searches for lower states under strain of the perfect supercell, in the DFT code, 3 runs (144 atoms): 378 to 863 s each on 8 vCPUs (AMD EPYC).", "r²SCAN relaxations and searches for lower states under strain, in the DFT code (145 atoms): 2,714 s on 8 vCPUs (Intel Xeon).", "r²SCAN saddle search and search for lower states, in the DFT code (145 atoms): 1,479 s on 8 vCPUs (AMD EPYC).", "r²SCAN saddle searches and searches for lower states under strain, in the DFT code (145 atoms): 7,950 s on 8 vCPUs (AMD EPYC).", "HSE06 relaxation and search for lower states of the perfect supercell, in the DFT code (144 atoms): 38 s on one H100.", "HSE06 relaxation and search for lower states, in the DFT code (145 atoms): 38 s on one H200.", "HSE06 saddle search and search for lower states, in the DFT code (145 atoms): 41 s on one H200.", "PBEsol relaxation and search for lower states of the perfect supercell, in the DFT code (144 atoms): 92 s on 8 vCPUs (AMD EPYC).", "PBEsol relaxation and search for lower states, in the DFT code (145 atoms): 133 s on 8 vCPUs (AMD EPYC).", "PBEsol saddle search and search for lower states, in the DFT code (145 atoms): 322 s on 8 vCPUs (Intel Xeon)."]}